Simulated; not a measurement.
{"formula": "VNiRh6", "space_group": "I4/mmm", "property": "electric field gradients and quadrupole couplings", "method": {"name": "r²SCAN", "program": "our DFT code", "known_error": "In our tests on 74 crystals, 83 quadrupole couplings of various elements lay typically 10% from the measured ones, and within 25% four times in five, though small ones can be far off."}, "notes": ["The gradients are for atoms at rest. Vzz is the tensor's principal value of largest size. A coupling is the size of eQVzz/h, for the isotope's tabulated quadrupole moment Q (Stone, IAEA, INDC(NDS)-0833, 2021). A site's number counts its element's sites in the structure's order.", "The gradient at Ni is less sure than the known error says. In our repeats of gradients over 0.3 × 10²¹ V/m² that passed our other checks, our DFT code's and VASP's sizes differed by over a quarter at 17 of 48 sites of Ni and 12 of 44 of Ir, against 4% of all others."], "caution": "Some of these results are doubtful; see the notes after them.", "structure": {"cell": {"a": 3.774, "c": 14.816}, "sites": [["V", "2a", 0, 0, 0], ["Ni", "2b", 0, 0, 0.5], ["Rh", "4e", 0, 0, 0.2546], ["Rh", "8g", 0, 0.5, 0.1184]], "relaxed_in": "r²SCAN", "starting_structure": "a calculated one from the Alexandria database"}, "values": {"sites": {"V": {"Vzz_1e21_V_per_m2": -0.62, "asymmetry": 0.0, "Vzz_axis": "along c", "isotope": "51V", "quadrupole_coupling_size_MHz": 0.784, "highest_NQR_line_MHz": 0.168}, "Ni": {"Vzz_1e21_V_per_m2": -0.27, "asymmetry": 0.0, "isotope": "61Ni", "quadrupole_coupling_size_MHz": 1.07, "highest_NQR_line_MHz": 0.537}, "Rh1": {"Vzz_1e21_V_per_m2": -0.91, "asymmetry": 0.0}, "Rh2": {"Vzz_1e21_V_per_m2": -1.53, "asymmetry": 0.34}}}, "ground_state": {"method": "r²SCAN", "program": "our DFT code", "energy_above_hull_meV_per_atom": 27, "magnetic_order": "none"}, "notes_on_the_results": {"notes": ["By Löwdin's projections, V's d orbitals hold 3.80 electrons, and dxy + dx²−y² − (dxz + dyz)/2 − dz² is −0.01, with z along the axis of Vzz. These counts move charge from anions to cations, so they compare only between sites with like neighbours, and to about 0.03 electron. A positive imbalance makes Vzz more positive, but uneven p orbitals, which aren't counted, often outweigh it.", "At Ni, Rh1 and Rh2, a coarser mesh of k-points may change the gradient by up to a quarter, or by 0.04 × 10²¹ V/m² where it is small."]}, "run_times": {"this_property": ["Our DFT code, r²SCAN single point with electric field gradients (8 atoms, 3,888 k-points): 25 s on 16 vCPUs (AMD EPYC).", "Our DFT code, r²SCAN single point with electric field gradients (8 atoms, 1,728 k-points): 36 s on 4 vCPUs (AMD EPYC).", "Our DFT code, r²SCAN single point (8 atoms, 972 k-points): 29 s on 4 vCPUs (AMD EPYC).", "Together these used 11 vCPU-minutes."]}}